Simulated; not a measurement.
{"step": "Al(CH3)Br* → Al(CH3)* + Br*", "face": "Al₃Ta(110)", "about": "Part of a network of reactions for the thermal atomic layer deposition of Al3Ta on itself. The slab was cut from the crystal at rev-vdW-DF2's lattice (a = 3.846, c = 8.550 Å), and is 8.1 Å thick, with its lowest 57% of atoms held and Al outermost. In rev-vdW-DF2 it had the lowest surface energy of 23 endings of 9 low-index faces that aren't polar, each in its smallest cell, at chemical potentials midway between those of the film's equilibria with its two neighbouring solids. In rev-vdW-DF2's tests of this slab with Cl, CO and an adatom, a finer k-mesh than the energies' moved an energy of adsorption by up to 0.01 eV (0.7%), a wider cell (where the site was the same) by 0.01 eV (0.6%), and more held layers by 0.04 eV (2.3%), where the percentages are of those energies' mean size.", "method": "Plane-wave PAW DFT in our DFT code. rev-vdW-DF2 made the structures and vibrations, from starts that learned potentials proposed, and r²SCAN+rVV10, optB88-vdW and RPBE are single points on those structures. optB88-vdW is close kin to rev-vdW-DF2, so their agreement shows little, and RPBE has no dispersion, so it binds large fragments too weakly. A star marks what is adsorbed. Each fragment is alone in its cell on a clean face, where a film that grows is crowded and rough. Energies are electronic, with no zero-point energy unless they say so. The slab is Al66Ta18, with its lowest 48 atoms held, in a cell of 1.40 nm² by 25 Å, with a dipole correction. Its k-mesh is 2×2 shifted for structures and 3×3 for energies, which are extrapolated from a Gaussian smearing of 0.2 eV. Each energy had a search for lower electronic states. rev-vdW-DF2's also tested for a magnet, and the other methods have spin only where it found one. Wavenumbers are with the slab held still, so by the reduced mass the stretch of a bond to one of its atoms is too low, by up to about half where that atom is much the lighter. Reactants and products are each at their lowest found, and apart, from runs that aren't among those timed here. Atoms count as bonded within 1.22 times the sum of their covalent radii plus 0.1 Å, and hollows of different stacking aren't told apart.", "search": "The learned potential PET-MAD began 18 scans and 40 guesses with the bonds half made, and refined the lowest, which it also tried at 24 other places. Another learned potential climbed from 32 copies of the lowest tops. DFT tried 3 of the lowest paths, and a lower one may exist. Moves between sites and conformers are taken to be faster than the step. One calculator jumped between all these structures, which is the likely cause of any warning on its trajectory's energy.", "known_errors": ["Against 15 barriers of small molecules on Ru, Rh, Ir and NiAl, derived from measurements (three are those of functionals that match molecular beams, one of them RPBE), the mean absolute error was 0.41 eV (46% of the mean size) in rev-vdW-DF2, 0.50 (55%) in r²SCAN+rVV10, 0.35 (39%) in optB88-vdW and 0.16 (18%) in RPBE. On average rev-vdW-DF2 put the 7 from the gas 0.56 eV (77%) too low, the 5 splittings on the surface 0.29 eV (31%) too low and the 3 recombinations 0.28 eV (22%) too high. In rev-vdW-DF2, 29 differences between them of over 0.2 eV (0.87 on average) were 58% off, and 86% had the right sign. So rev-vdW-DF2 missed our pass mark (0.2 eV and 25%, with differences under 50% off and 85% right in sign). RPBE met it. Trends between faces are barely tested. No measured case had a halogen, a precursor or a large ligand, or was on Mo or a silicide.", "In all 26 whole reactions that were checked against tabulated enthalpies (of metal halides, carbonyls and RuO₄), all four methods put the way from the gaseous precursor to the film too far uphill, by a mean 1.6 to 1.9 eV a molecule (47% to 57% of the mean size). Their spread doesn't show this error, and how it's shared among the steps is unknown.", "A random 162 steps were searched again on PET-MAD alone, about three times as hard and from another seed. In rev-vdW-DF2 its top was over 0.1 eV lower (about 14% of a typical barrier) in 24, and that much higher in 11. Only 10 of the lower ones were converged saddles that lead to the products, and those were at most 0.5 eV lower.", "As a test of the program alone, VASP made r²SCAN+rVV10 single points on the same structures for 1099 steps of smaller fragments without spin. Its barriers differed from our DFT code's by a mean 0.004 eV (0.6% of their mean size), and by at most 0.03."], "outcome": "The top is a saddle that was converged on DFT's forces, with a negative curvature along its mode. DFT relaxations from its two sides gave the structures before and after it. Those could stop at 0.05 eV/Å, so either may be a shelf and no true minimum.", "top_above_the_reactants_eV": {"rev-vdW-DF2": 0.38, "r²SCAN+rVV10": 0.39, "optB88-vdW": 0.39, "RPBE": 0.32, "range": "0.07 eV, 19% of their mean size (0.01 eV without RPBE)"}, "reaction_energy_eV": {"rev-vdW-DF2": 0.41, "r²SCAN+rVV10": 0.47, "optB88-vdW": 0.41, "RPBE": 0.32, "range": "0.15 eV, 37% of their mean size (0.06 eV without RPBE)", "signs": "agree"}, "rates": {"about": "By transition-state theory, at kT/h over the highest in free energy of the top and the two sides, with no tunnelling, diffusion or count of equivalent paths. Where two fragments meet, a constant is per site, and is to be multiplied by both coverages. The adsorbate's atoms vibrate harmonically on a rigid slab, with imaginary modes and those under 50 cm⁻¹ raised to that, which understates the entropy of what is loosely bound.", "°C": [200, 300, 400], "forward": {"rev-vdW-DF2_zero_point_change_to_the_top_eV": -0.01, "rev-vdW-DF2_prefactor_over_the_top_at_300_°C_per_s": "4.9e+12", "log10_rate_constant_per_s": {"rev-vdW-DF2": [8.7, 9.4, 9.9], "r²SCAN+rVV10": [8.6, 9.4, 9.9], "optB88-vdW": [8.6, 9.4, 9.9], "RPBE": [9.3, 9.9, 10.3], "range": [0.7, 0.5, 0.4], "range_without_RPBE": [0.1, 0.0, 0.0]}}, "backward": {"rev-vdW-DF2_zero_point_change_to_the_top_eV": 0.0, "rev-vdW-DF2_prefactor_over_the_top_at_300_°C_per_s": "1.2e+12", "log10_rate_constant_per_s": {"rev-vdW-DF2": [12.4, 12.3, 12.3], "r²SCAN+rVV10": [12.9, 12.8, 12.7], "optB88-vdW": [12.3, 12.3, 12.3], "RPBE": [12.0, 12.0, 12.0], "range": [0.9, 0.8, 0.7], "range_without_RPBE": [0.6, 0.5, 0.4]}}}, "in_rev-vdW-DF2": {"apart": {"Al(CH3)Br*": "Al to 4 Al and 1 Ta; Br to 1 Al", "Al(CH3)*": "Al to 4 Al and 1 Ta", "Br*": "Br to 2 Al"}, "along_the_path": {"before": {"eV_against_the_top_on_the_structures_mesh": -0.38, "parting_Al1–Br2_Å": 2.53, "bonded": "Al to 4 Al and 1 Ta; Br to 1 Al"}, "top": {"eV_against_the_top_on_the_structures_mesh": 0.0, "parting_Al1–Br2_Å": 3.71, "bonded": "Al to 5 Al and 1 Ta; Br to 2 Al"}, "after": {"eV_against_the_top_on_the_structures_mesh": -0.01, "parting_Al1–Br2_Å": 3.93, "bonded": "Al to 5 Al; Br to 2 Al"}}, "at_the_top": {"bonds_to_the_slab_Å": {"Al1–Al(s)": [2.58, 2.65, 2.66, 3.08, 3.1], "Al1–Ta(s)": [3.2], "Br2–Al(s)": [2.53, 2.71]}, "own_bonds_Å": {"Al1–C3": 1.98, "C3–H4": 1.1, "C3–H5": 1.1, "C3–H6": 1.1}, "bader_charge_e": -0.73, "bader_charges_e": {"Al1": 0.73, "Br2": -0.79, "C3": -0.7, "H4": 0.01, "H5": 0.01, "H6": 0.02}, "work_function_eV": {"clean": 4.01, "with_it": 4.21}, "d_band_centre_of_the_bonded_atoms_when_clean_eV": 0.47, "largest_move_of_a_slab_atom_Å": 0.27, "wavenumbers_cm-1": "44 47 49 63 74 100 137 197 203 606 642 655 1151 1390 1393 2937 3021 3033", "structure_Å": "Al1 0.00 0.00 1.19; Br2 -2.34 -2.66 2.30; C3 0.35 0.01 3.14; H4 1.32 0.49 3.35; H5 -0.44 0.58 3.64; H6 0.36 -1.01 3.54; Ta(s) -2.12 -0.04 -1.21; Al(s) 0.61 -0.02 -1.32; Al(s) 1.89 2.13 0.03; Al(s) -0.81 -2.29 0.10; Al(s) -0.82 2.21 -0.01; Al(s) 1.89 -2.17 0.04; Al(s) -3.56 -2.20 0.12"}}, "notes": ["In r²SCAN+rVV10 the top lies below the reactants or the products, so the barrier is only the rise to the higher of those."], "doubts": ["Some of these results are doubtful; see the notes after them."], "notes_on_the_results": {"doubts": ["On a rigid slab the saddle has no imaginary mode, so its lowest one is left out of the rates."]}, "run_times": ["a search for a fragment's poses with the learned potential PET-MAD (90 atoms): 416 s on 16 vCPUs (AMD EPYC).", "a search for a step's saddles with the learned potential PET-MAD (90 atoms): 1,793 s on 16 vCPUs (Intel Xeon).", "rev-vdW-DF2 search for a saddle and its ends in our DFT code, with the learned potential PET-MAD choosing the steps, 2 runs (90 atoms): 512 to 1,718 s each on 16 vCPUs (AMD EPYC, Intel Xeon).", "rev-vdW-DF2 relaxation of a slab in our DFT code (84 atoms): 35 s on 16 vCPUs (AMD EPYC).", "rev-vdW-DF2 single point on a slab in our DFT code, with a search for lower electronic states, 3 runs (84 to 90 atoms): 18 to 660 s each on 16 vCPUs (AMD EPYC, Intel Xeon).", "r²SCAN+rVV10 single point on a slab in our DFT code, with a search for lower electronic states, 2 runs (84 to 90 atoms): 126 to 217 s each on 16 vCPUs (AMD EPYC, Intel Xeon).", "optB88-vdW single point on a slab in our DFT code, with a search for lower electronic states, 2 runs (84 to 90 atoms): 29 to 126 s each on 16 vCPUs (AMD EPYC).", "RPBE single point on a slab in our DFT code, with a search for lower electronic states, 2 runs (84 to 90 atoms): 28 to 40 s each on 16 vCPUs (AMD EPYC).", "searches for saddles and their ends with a learned potential, and not DFT (90 atoms): 25 s on one shared H100.", "rev-vdW-DF2 force constants of an adsorbate by finite differences in our DFT code (90 atoms): 477 s on 16 vCPUs (AMD EPYC)."]}